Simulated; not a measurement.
{"formula": "Y6MoSb2", "space_group": "P-62m", "property": "relaxed structure and formation energy", "method": {"name": "r²SCAN+rVV10", "program": "dft", "known_error": "On compounds with a large volume per atom in our tests, it missed measured formation enthalpies by 0.06 eV per atom and volumes by 1.7% on average. Its competing phases and elements may have used any of our builds. Put on one zero, their energies agreed within 0.13 meV per atom in nine of ten, but about one magnetic run in fifty ended in another state."}, "notes": ["A learned potential took the relaxation's first steps, and DFT finished it. No distortion of lower symmetry was looked for, except any that an order of spins or orbitals brings, so the crystal may be unstable against one.", "The values with spin–orbit coupling rest on a further run, with no atom moved and the spins started along c. All the others leave it out.", "The hull is built from a list of measured and predicted phases of these elements, in the same method. Most of those were relaxed by a learned potential and then loosely by DFT, which in a few left the potential's cell as it was.", "In our tests the cohesive energies of 22 transition metals missed by 0.4 eV per atom on average, and a compound carries its elements' errors in proportion.", "The states at the Fermi level are averaged over about 0.1 eV.", "A label such as Y1 counts that element's sites, in the structure's order.", "Our list of phases has no other structure of this formula, so none was compared."], "caution": "Some of these results are doubtful; see the notes after them.", "structure": {"cell": {"a": 8.149, "c": 4.346}, "sites": [["Y", "3f", 0.4019, 0, 0], ["Y", "3g", 0.7609, 0, 0.5], ["Mo", "1a", 0, 0, 0], ["Sb", "2d", "1/3", "2/3", 0.5]], "relaxed_in": "r²SCAN+rVV10", "before_relaxation": {"source": "a guess, made by putting other elements into another crystal's structure, and relaxing or resizing it with learned potentials", "space_group": "P-62m", "cell": {"a": 8.179, "c": 4.353}, "sites": [["Y", "3f", 0.3994, 0, 0], ["Y", "3g", 0.7598, 0, 0.5], ["Mo", "1a", 0, 0, 0], ["Sb", "2d", "1/3", "2/3", 0.5]]}}, "values": {"formation_energy_eV_per_atom": -0.621, "energy_above_hull_meV_per_atom": 41, "cohesive_energy_eV_per_atom": 4.8, "band_gap_eV": 0.0, "states_at_fermi_level_per_eV_per_atom": 0.52, "unenhanced_sommerfeld_coefficient_mJ_per_K2_per_mol_of_atoms": 1.23, "density_g_per_cm3": 5.8, "volume_Å3_per_atom": 27.76, "magnetic_order": "ferrimagnetic", "kind_of_order_is_decided_in_this_method": true, "net_moment_μB_per_formula_unit": 0.72, "formation_energy_with_spin_orbit_eV_per_atom": -0.62, "band_gap_with_spin_orbit_eV": 0.0, "states_at_fermi_level_with_spin_orbit_per_eV_per_atom": 0.52, "dimensions_of_bonding": 3, "is_polar": false, "nearest_neighbours_Å": {"Y–Mo": 2.92, "Y–Sb": 3.17}, "neighbours": {"Y1": "1 Mo at 3.27 Å, 4 Sb at 3.30 Å and 6 Y (4 at 3.59 and 2 at 3.64 Å)", "Y2": "2 Mo at 2.92 Å, 2 Sb at 3.17 Å and 8 Y (2 at 3.38, 4 at 3.59 and 2 at 3.64 Å)", "Mo": "9 Y (6 at 2.92 and 3 at 3.27 Å) [tricapped trigonal prism]", "Sb": "9 Y (3 at 3.17 and 6 at 3.30 Å)"}, "lowest_mixture_of_other_formulas": [{"formula": "Y5Sb3", "space_group": "P6_3/mcm", "share_of_atoms": 0.593, "formation_energy_eV_per_atom": -1.117, "structure_is_from": "the Materials Project"}, {"formula": "Y", "share_of_atoms": 0.296}, {"formula": "Mo", "share_of_atoms": 0.111}], "energy_above_that_mixture_meV_per_atom": 41}, "notes_on_the_results": {"notes": ["The formation energy is relative to hcp Y (ferromagnetic in r²SCAN+rVV10, unlike the real metal; the moments lower that metal by about 40 meV per Y atom), bcc Mo and rhombohedral Sb.", "The relaxed crystal is itself among the listed phases, one built by analogy with a form of Lu₆MoSb₂.", "DFT often gives a metal weak moments that the real one lacks, so this one's may not be real."]}, "run_times": {"relaxation_and_ground_state": ["The learned potential PET-MAD, first guess at the structure, which DFT may not use (9 atoms): 15 s on 4 vCPUs (AMD EPYC).", "r²SCAN+rVV10 single point, 5 runs (9 atoms): from 11 s (225 k-points, light settings) to 56 s (250 k-points, spin-polarised, light settings) on 4 vCPUs (AMD EPYC), summing to 2.9 min.", "r²SCAN+rVV10 single point, 8 runs (spin-polarised): from 18 s (9 atoms, 324 k-points, light settings) to 5.7 min (36 atoms, 108 k-points, light settings) on 16 vCPUs (AMD EPYC), summing to 12 min.", "r²SCAN+rVV10 relaxation, 2 runs (9 atoms, 225 k-points): 9 s (4 steps) and 31 s (spin-polarised, 5 steps) on 16 vCPUs (AMD EPYC).", "r²SCAN+rVV10 single point with band energies (9 atoms, 432 k-points, bands at 98 k-points, spin-polarised): 49 s on 16 vCPUs (AMD EPYC).", "r²SCAN+rVV10 single point with density of states (9 atoms, 112 k-points, 896-point k-mesh for the density of states, spin-polarised): 18 s on 16 vCPUs (AMD EPYC).", "r²SCAN+rVV10+SOC single point with density of states (9 atoms, 112 k-points, 896-point k-mesh for the density of states): 55 s on 16 vCPUs (AMD EPYC).", "Together these used 4.1 vCPU-hours."]}}